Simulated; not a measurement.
{"formula": "BaMo3Se3", "space_group": "P6_3/m", "property": "phonon spectrum", "method": {"name": "harmonic phonons by finite displacements in r²SCAN", "program": "The DFT code for the forces and phonopy 4.13 for the interpolation, with our own scripts for the force constants and sums", "known_error": "In our tests on crystals that r²SCAN makes metals without moments, the entropy at 298 K was typically 2% from the measured one and at worst 13% too low (13 crystals), the highest optical frequency at Γ, without any longitudinal shift, typically 4% and at worst 14% (14), and the zone's boundary wasn't tested."}, "notes": ["The force constants are from frozen waves at 6 distinct wavevectors, on a superlattice that is at least 17 Å across.", "The electrons are smeared by 0.15 eV, which weakens any anomaly that comes from the Fermi surface.", "The sums over the modes are given whether or not the crystal survives to each temperature, and leave out anharmonicity, thermal expansion and the electrons' part.", "The k-points can move a metal's low modes far: in our tests a denser mesh raised one by half in one metal, and made a large imaginary one real in another.", "An instability that the Fermi surface causes between the calculated wavevectors could be missed, as could a weak one to a uniform strain.", "The Debye temperature is that of a Debye spectrum with the same mean frequency, and can lie far from the usual one, which rests on the sound waves.", "The dispersion's lines are in the reciprocal axes of the conventional cell, and run from Γ up to the wave that doubles the primitive cell. A point with * is interpolated, which is least sure for the lowest branches, and can make a real mode imaginary."], "structure": {"cell": {"a": 9.037, "c": 4.498}, "sites": [["Ba", "2c", "1/3", "2/3", 0.25], ["Mo", "6h", 0.0351, 0.183, 0.25], ["Se", "6h", 0.3724, 0.3009, 0.25]], "relaxed_in": "r²SCAN", "starting_structure": "a calculated one from the Materials Project"}, "values": {"has_imaginary_modes": false, "highest_frequency_cm-1": 290, "optical_frequencies_at_gamma_cm-1": [60, 61, 72, 72, 75, 77, 77, 116, 116, 125, 127, 127, 128, 128, 133, 133, 142, 142, 143, 168, 171, 182, 192, 194, 194, 212, 212, 217, 217, 223, 255, 260, 264, 264, 264, 264, 270, 270, 277], "frequencies_at_zone_boundary_cm-1": {"M": [29, 39, 44, 52, 59, 64, 66, 70, 76, 82, 113, 117, 123, 126, 128, 128, 131, 135, 138, 139, 140, 147, 168, 170, 179, 187, 196, 201, 212, 213, 218, 219, 223, 254, 258, 264, 264, 264, 268, 269, 269, 276], "L": [66, 66, 68, 68, 85, 85, 96, 96, 102, 102, 107, 107, 136, 136, 141, 141, 143, 143, 148, 148, 151, 151, 164, 164, 174, 174, 175, 175, 191, 191, 192, 192, 205, 205, 237, 237, 277, 277, 278, 278, 283, 283], "A": [66, 66, 66, 66, 85, 85, 99, 99, 99, 99, 110, 110, 136, 136, 136, 136, 142, 142, 150, 150, 150, 150, 166, 166, 175, 175, 175, 175, 193, 193, 193, 193, 205, 205, 238, 238, 277, 277, 277, 277, 284, 284]}, "dispersion_cm-1": {"(ζ, 0, 0)": {"ζ = 0": [0, 0, 0, 60, 61, 72, 72, 75, 77, 77, 116, 116, 125, 127, 127, 128, 128, 133, 133, 142, 142, 143, 168, 171, 182, 192, 194, 194, 213, 213, 217, 217, 223, 255, 260, 264, 264, 264, 264, 270, 270, 277], "ζ = 1/4*": [18, 24, 34, 54, 61, 67, 70, 70, 79, 81, 114, 116, 124, 127, 127, 128, 129, 134, 135, 141, 142, 144, 168, 171, 180, 188, 195, 199, 212, 213, 218, 218, 223, 255, 259, 264, 264, 264, 266, 269, 269, 277], "ζ = 1/2": [29, 39, 44, 52, 59, 64, 66, 70, 76, 82, 113, 117, 123, 126, 128, 128, 131, 135, 138, 139, 140, 147, 168, 170, 179, 187, 196, 201, 212, 213, 218, 219, 223, 254, 258, 264, 264, 264, 268, 269, 269, 276]}, "(ζ, ζ, 0)": {"ζ = 0": [0, 0, 0, 60, 61, 72, 72, 75, 77, 77, 116, 116, 125, 127, 127, 128, 128, 133, 133, 142, 142, 143, 168, 171, 182, 192, 194, 194, 213, 213, 217, 217, 223, 255, 260, 264, 264, 264, 264, 270, 270, 277], "ζ = 1/3*": [42, 42, 42, 43, 60, 60, 70, 74, 74, 79, 115, 115, 125, 125, 127, 130, 130, 137, 138, 138, 144, 144, 168, 170, 178, 186, 199, 199, 212, 212, 219, 219, 223, 255, 257, 264, 264, 266, 266, 269, 269, 276], "ζ = 1/2": [29, 39, 44, 52, 59, 64, 66, 70, 76, 82, 113, 117, 123, 126, 128, 128, 131, 135, 138, 139, 140, 147, 168, 170, 179, 187, 196, 201, 212, 213, 218, 219, 223, 254, 258, 264, 264, 264, 268, 269, 269, 276]}, "(0, 0, ζ)": {"ζ = 0": [0, 0, 0, 60, 61, 72, 72, 75, 77, 77, 116, 116, 125, 127, 127, 128, 128, 133, 133, 142, 142, 143, 168, 171, 182, 192, 194, 194, 213, 213, 217, 217, 223, 255, 260, 264, 264, 264, 264, 270, 270, 277], "ζ = 1/4": [45, 45, 69, 70, 70, 75, 76, 76, 84, 111, 111, 111, 122, 127, 127, 132, 132, 136, 136, 142, 148, 148, 159, 171, 183, 183, 191, 191, 195, 200, 205, 205, 220, 220, 226, 254, 260, 260, 275, 277, 277, 285], "ζ = 1/2": [66, 66, 66, 66, 85, 85, 99, 99, 99, 99, 110, 110, 136, 136, 136, 136, 142, 142, 150, 150, 150, 150, 166, 166, 175, 175, 175, 175, 193, 193, 193, 193, 205, 205, 238, 238, 277, 277, 277, 277, 284, 284]}}, "density_of_states": {"bin_width_cm-1": 20, "percent_of_modes": [0, 1, 3, 12, 5, 6, 15, 10, 7, 11, 7, 3, 5, 11, 3]}, "mean_frequency_cm-1": 161, "mean_frequency_by_element_cm-1": {"Ba": 74, "Mo": 210, "Se": 141}, "debye_temperature_of_the_mean_frequency_K": 309, "widest_gap_cm-1": 0, "zero_point_energy_meV_per_atom": 29.9, "vibrational_free_energy_meV_per_atom": {"50 K": 29, "100 K": 25, "200 K": 5, "298 K": -26, "600 K": -164, "1000 K": -407}, "vibrational_entropy_J_per_K_mol_atoms": {"50 K": 3.9, "100 K": 12.2, "200 K": 25.7, "298 K": 34.8, "600 K": 51.7, "1000 K": 64.3}, "isochoric_heat_capacity_J_per_K_mol_atoms": {"50 K": 7.6, "100 K": 16.2, "200 K": 22.0, "298 K": 23.5, "600 K": 24.6, "1000 K": 24.8}, "isochoric_specific_heat_at_298_K_J_per_g_K": 0.249, "mean_on_site_force_constant_N_per_m": {"Ba": 47, "Mo": 272, "Se": 100}, "rms_displacement_along_one_axis_at_298_K_Å": {"Ba": 0.109, "Mo": 0.069, "Se": 0.089}, "rms_displacement_along_one_axis_at_0_K_Å": {"Ba": 0.042, "Mo": 0.032, "Se": 0.042}, "rms_displacement_by_axis_at_298_K_Å": {"Ba": {"c": 0.101, "perpendicular to c": 0.113}, "Mo": {"c": 0.059, "perpendicular to c": 0.073}, "Se": {"c": 0.084, "perpendicular to c": 0.092}}}, "ground_state": {"method": "r²SCAN", "program": "dft", "energy_above_hull_meV_per_atom": 61, "magnetic_order": "none"}, "notes_on_the_results": {"notes": ["The zone's boundary is listed only where a wave doubles the cell. The softest mode there has 50% of its kinetic energy on Mo, 34% on Se and 16% on Ba, and moves the atoms mostly perpendicular to c.", "The spectrum has no gap wider than 6 cm⁻¹."]}, "run_times": {"this_property": ["r²SCAN single point, 55 runs: from 15 s (14 atoms, 432 k-points) to 5.1 min (56 atoms, 108 k-points) on 16 vCPUs, summing to 1.9 h.", "phonopy, phonon spectrum and thermal properties from given force constants (14 atoms): 2 s on 4 vCPUs (Intel Xeon).", "phonopy, phonon density of states from given force constants (14 atoms): 1 s on 4 vCPUs (Intel Xeon).", "phonopy, phonon dispersion from given force constants (14 atoms): 1 s on 4 vCPUs (Intel Xeon).", "Together these used 30 vCPU-hours."]}}